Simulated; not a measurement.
{"formula": "Rb2MgI2Cl2", "space_group": "I4/mmm", "property": "refractive index and optical absorption", "method": {"name": "r²SCAN with spin–orbit coupling, by independent particles, with the shift that would give HSE06's gap without the coupling, and without excitons, local fields or phonons", "program": "dft", "known_error": "In our tests it missed 15 measured gaps of compounds of Tl, Pb or Bi by 0.4 eV on average, mostly too low, and eight refractive indices were 4% too high."}, "notes": ["Each transition is smeared by 0.1 eV, which limits how well an onset is placed.", "The onsets rest on HSE06's gap, which is too narrow in such halides, and leave out excitons, which lower a real edge and so take back part of that error. In our tests on five, that gap lay from 1.5 eV under the measured edge of absorption to 0.3 above it.", "The remaining notes are on the crystal's structure and ground state.", "The gap of a halide in r²SCAN+rVV10 is typically 25 to 35% too narrow, by our tests.", "With spin–orbit coupling a gap in r²SCAN+rVV10 is usually too narrow, so it needn't be nearer the real one than the gap without."], "structure": {"cell": {"a": 5.091, "c": 17.824}, "sites": [["Rb", "4e", 0, 0, 0.3701], ["Mg", "2a", 0, 0, 0], ["I", "4e", 0, 0, 0.1637], ["Cl", "4c", 0, 0.5, 0]], "relaxed_in": "r²SCAN+rVV10", "starting_structure": "a calculated one from the Alexandria database"}, "values": {"refractive_index_at_long_wavelengths": 1.78, "electronic_permittivity": 3.18, "refractive_index_at_589_nm": 1.82, "refractive_index_at_589_nm_by_polarisation": {"across c": 1.8, "along c": 1.85}, "birefringence_at_long_wavelengths": 0.043, "birefringence_at_589_nm": 0.051, "abbe_number": 31, "onset_of_direct_absorption_at_1_per_μm_eV": 4.55, "onset_above_band_gap_eV": 0.21, "onset_of_direct_absorption_at_10_per_μm_eV": 5.96, "direct_absorption_at_589_nm_per_μm": 0, "efficiency_of_an_ideal_solar_cell_0.5_μm_thick_by_direct_absorption_percent": 0.0}, "ground_state": {"method": "r²SCAN+rVV10", "program": "dft", "energy_above_hull_meV_per_atom": 0, "magnetic_order": "none"}, "notes_on_the_results": {"notes": ["Every transition is moved up by 0.37 eV, which without the coupling would make the least direct gap 4.65 eV, as in HSE06. The coupling narrows r²SCAN's least direct gap by 0.31 eV, to 3.98 eV, which the shift makes 4.34 eV. It narrows r²SCAN's band gap by 0.31 eV, and the same change turns the 4.65 eV in HSE06 into 4.34 eV.", "Some polarisation reaches 1 per μm at 4.51 eV, and at 5.25 eV all of them do, a spread of 0.74 eV. By axis, it is first reached at 5.25 eV across c and 4.51 eV along c.", "Up to 11 eV, the mean ε₂, smoothed by 0.1 eV, has peaks of 5.1 at 7.2 eV and 5.1 at 8.9 eV.", "Without the coupling, by the same functional and shift, absorption would reach 1 per μm at 4.83 eV, which is 0.18 eV above its band gap of 4.65 eV; the index at 589 nm would be 1.82; the Abbe number would be 32.1; a film's efficiency would be 0.0%."]}, "run_times": {"this_property": ["r²SCAN single point, 2 runs (7 atoms): 7 s (75 k-points) and 14 s (200 k-points) on 4 vCPUs (Intel Xeon).", "r²SCAN single point with band energies, 2 runs (7 atoms, 75 k-points): 8 s (bands at 3 k-points) and 9 s (bands at 49 k-points) on 4 vCPUs (Intel Xeon).", "HSE06 single point with band energies (7 atoms, 32 k-points, bands at 2 k-points): 10 s on 16 vCPUs (Intel Xeon).", "r²SCAN+SOC single point with band energies (7 atoms, 75 k-points, with a search for the band edges over many further k-points): 15 s on 16 vCPUs (Intel Xeon).", "r²SCAN+SOC single point with independent-particle optics (7 atoms, 75 k-points, 9,375-point k-mesh for the optics, 158 bands): 14 min on 16 vCPUs (Intel Xeon).", "r²SCAN single point with independent-particle optics (7 atoms, 75 k-points, 9,375-point k-mesh for the optics, 79 bands): 64 s on 16 vCPUs (Intel Xeon).", "r²SCAN single point with independent-particle optics (7 atoms, 64 k-points, 79 bands, k·p interpolation between the k-points): 37 s on 4 vCPUs (Intel Xeon).", "Together these used 4.2 vCPU-hours."]}}